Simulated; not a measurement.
{"formula": "TiAl", "space_group": "P4/mmm", "property": "relaxed structure and ground state", "method": {"name": "PBE0", "program": "dft", "in_general": "The crystal is relaxed with density functional theory in a plane-wave PAW code, using PBE0, a hybrid functional with a quarter of exact exchange, with spin. DFT starts from a learned potential's guess (PET-MAD or PET-OMat) where that lies near the starting structure, and from the starting structure too where the guess goes far. A few collinear magnetic orders are tried wherever a moment survives, and the relaxation keeps the starting symmetry unless such an order lowers it. All this is at 0 K, for perfectly ordered crystals, without zero-point energy, spin–orbit coupling, a Hubbard U or long-range dispersion forces. Here r²SCAN relaxes each crystal first and searches its magnetic orders. PBE0 then relaxes it again on a coarser k-mesh, and its energy is corrected to the usual mesh by the change that r²SCAN shows between the two. In HSE06, where we tested it, that leaves an error of about 2 meV per atom in an insulator, and up to 20 in a metal. Where both functionals give a crystal no moments and a gap of over 0.15 eV, and r²SCAN shows that the coarser mesh displaces its structure, that is corrected in the same way.", "caveats": ["In a magnetic alloy or element, PBE0 has several states of the d orbitals, and one of lower symmetry may lie below this one. In our tests in HSE06 one did in four of eight such metals, by 0.04 to 0.21 eV per atom."]}, "notes": ["In a magnetic alloy or element, PBE0 has several states of the d orbitals, and one of lower symmetry may lie below this one. In our tests in HSE06 one did in four of eight such metals, by 0.04 to 0.21 eV per atom.", "PBE0 began from r²SCAN's result, and ran on a coarser k-mesh. Its energy is corrected to the usual mesh by the change that r²SCAN shows between the two, which in a metal leaves it uncertain by 5 to 20 meV per atom."], "structure": {"cell": {"a": 2.812, "c": 4.114}, "sites": [["Ti", "1a", 0, 0, 0], ["Al", "1d", 0.5, 0.5, 0.5]], "relaxed_in": "PBE0", "starting_structure": "a calculated one from the Materials Project", "before_relaxation": {"space_group": "P4/mmm", "cell": {"a": 2.811, "c": 4.066}, "sites": [["Ti", "1a", 0, 0, 0], ["Al", "1d", 0.5, 0.5, 0.5]]}}, "values": {"volume_Å3_per_atom": 16.26, "density_g_per_cm3": 3.82, "band_gap_eV": 0.0, "magnetic_order": "antiferromagnetic", "net_spin_moment_μB_per_formula_unit": 0.0, "largest_atomic_spin_moment_μB": 1.06}, "notes_on_the_results": {"notes": ["Relaxed TiAl: space group P4/mmm, 2 atoms in the primitive cell, 16.26 Å³ per atom, 3.82 g/cm³", "Neighbours: Ti has 4 Ti at 2.81 Å and 8 Al at 2.86 Å [cuboctahedron]. Al has 4 Al at 2.81 Å and 8 Ti at 2.86 Å [cuboctahedron].", "Formation energy: −0.519 eV per atom, from ω-Ti (space group P6/mmm; PBE0 puts this form 12 meV per atom lower than hcp Ti) and fcc Al (space group Fm-3m).", "Magnetism: undecided, since the lowest states are too close to rank with confidence. The results here are for one of them, which is antiferromagnetic, with no net moment. That doubt is from r²SCAN's search. Spins are opposed in all of the Ti–Ti pairs at 2.81 Å and in none at 3.98 Å. The spins form alternating (111) layers, 1.8 Å apart. The moments within atomic spheres, whose radii are about 0.4 of each atom's shortest bond and so grow with it, are Ti ±1.06 μB. This order is the lowest that a search in r²SCAN found from eight collinear starts. In r²SCAN itself, the best order with opposed spins lies 1.1 meV per Ti below parallel spins.", "r²SCAN had relaxed the crystal to 16.09 Å³ per atom.", "Band gap (PBE0): none, so it is a metal."]}, "run_times": {"this_calculation": ["r²SCAN single point, 15 runs: from 3 s (2 atoms, 256 k-points, spin-polarised) to 17 s (4 atoms, 864 k-points, spin-polarised, light settings) on 4 vCPUs, summing to 2.0 min.", "r²SCAN relaxation, 4 runs (2 atoms): from 9 s (6,358 k-points, 4 steps) to 29 s (6,400 k-points, 6 steps) on 4 vCPUs (Intel Xeon), summing to 59 s.", "r²SCAN relaxation (4 atoms, 3,200 k-points, spin-polarised, 5 steps): 13 s on 16 vCPUs (Intel Xeon).", "PBE0 single point, 3 runs: from 59 s (2 atoms, 1,728 k-points) to 6.8 min (4 atoms, 864 k-points, spin-polarised) on 16 vCPUs (AMD EPYC), summing to 10 min.", "PBE0 relaxation (4 atoms, 864 k-points, spin-polarised, 4 steps): 9.6 min on 16 vCPUs (AMD EPYC).", "Together these used 5.5 vCPU-hours."]}}